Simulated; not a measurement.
{"material": "amorphous SiO₂/largely crystalline HfO₂ with an oxide layer of 75% V and 25% Dy", "family": "dipole layers between amorphous silica and largely crystalline hafnia", "design": {"dopant": "V", "codopant": "Dy", "share": 25}, "added_cations_1e14_per_cm2": {"Dy": 1.81, "V": 5.44}, "method": "Learned potentials made this structure. NEP89 quenched the two films, and PET-MAD relaxed them, and then, with every mass set to 25 u, melted the middle of the stack at 5000 K, held it at 3200 K for 4.5 ps, cooled it to 1400 K in 9 ps and then to 100 K, and relaxed it. r²SCAN in our DFT code at 500 eV (PAW, Γ point, dipole correction) then relaxed it for up to 12 steps, towards 0.12 eV/Å. Atoms tagged 0 stayed where the potentials put them, and those tagged 2 moved as one body. The undoped stacks' and crystalline oxides' values were calculated beforehand in our DFT code, with the same PAW files. A threshold shift is the vacuum step of a blank, which is the same stack with a layer of HfO₂, less this stack's. The learned potential is poor for open 4f shells, so it melted Y in place of Dy, and only the DFT relaxation tells the two apart. There Dy is trivalent, with its 4f electrons held in the core, so their levels are left out of the gap.", "check_against_measurements": "This method missed its check: for six elements, differences between mean shifts were 0.32 V off, where 0.25 was allowed and predicting no change gives 0.44. That supports a large change's direction, and not its size. The other quantities are unchecked. Measured with Dy alone, in other stacks: about −0.25 V from a 1 nm cap, of which an unknown share reached the interface (Van Elshocht et al., Journal of Vacuum Science and Technology B 27, 209, 2009). No measured shift was compared for V.", "limits": "There is no silicon channel, gate metal or fixed charge, and the layer was put at the interface by hand. The potentials have no explicit long-range electrostatics. PET-MAD's energies favour large dipoles more than r²SCAN's do, so it probably exaggerates differences between layers. The slab's free faces can set its gap. The melt's height is fixed by an assumed volume for each oxide, which the added thickness mostly repeats.", "note": "This is one small glass. Its step scatters from glass to glass by 0.6 to 1.2 V, depending on the layer, so only the mean of many is a prediction. A state's shares are as our DFT code divides it among the atoms, and another division would give other shares.", "caution": "Some of these results are doubtful; see the notes after them.", "zero_of_the_shifts": "The blank only adds HfO₂ to HfO₂, which should shift nothing, yet its vacuum step lies 0.26 ± 0.05 V from that of the stack with no layer, for an unknown cause. So the zero of these shifts is unsure by about that much, and those from the blank were mostly more negative than the measured ones. This layer's mean shift is negative from the blank and positive from the stack with no layer, so the calculation doesn't show which way it moves a threshold.", "threshold_shift_of_all_cells_V": {"mean": -0.246, "standard_error": 0.07, "cells": 124, "mean_from_the_stack_with_no_layer": 0.017}, "r2SCAN": {"vacuum_step_hafnia_less_silica_eV": -1.396, "slab_gap_eV": 2.171, "highest_filled_state_shares": {"O": 0.93, "Si": 0.0, "Hf": 0.05, "V": 0.01, "Dy": 0.0}, "lowest_empty_state_shares": {"O": 0.28, "Si": 0.01, "Hf": 0.0, "V": 0.71, "Dy": 0.0}, "threshold_shift_V": -0.499, "largest_force_left_eV_per_angstrom": 0.103, "dopants": {"Dy": {"effective_coordination_number": 5.79, "oxygen_bond_angstrom": 2.262, "share_of_its_oxygens_on_Si": 0.08, "share_of_its_oxygens_on_Hf": 0.67}, "V": {"effective_coordination_number": 3.71, "oxygen_bond_angstrom": 1.709, "share_of_its_oxygens_on_Si": 0.24, "share_of_its_oxygens_on_Hf": 0.33}}, "Si_O_Si_bridges": 45, "oxygens_on_one_Si": 6, "O_O_bonds": 0}, "structure_from_the_learned_potentials": {"cell_angstrom": [10.5, 10.5, 30.0], "elements": "O O O O Si Si O Si Si Si Si O O Si O O O O Si O O O Si O O O Si Si O Si Si Si Si O O O O Si O O O Si O Si O O O O Si O O O O O O Si Si O Si O O O O O Si O O O O Si O O Hf O O O O O O O O O O O O O O Hf O Hf O Hf O O Hf O O O O O Hf Hf O Hf O O O O O Hf O Hf Hf Hf O Hf O Hf O Hf O O O O O O Hf Hf Hf O Hf O O O Hf Hf Hf O O O O Hf Hf O O O O O V O V O O O O Dy O O O V O O O Dy O V V O O V", "tags": "11100110101111110100100100100100010101110111101110000011010011101010010111211112112221122211221212112121222222211222121212121112221211212112111211111111111111111111111111", "positions_angstrom": [[1.136, 3.561, 11.028], [3.003, 4.764, 15.356], [1.096, 2.406, 13.417], [1.158, 9.436, 7.376], [10.282, 9.322, 8.183], [7.602, 7.0, 11.7], [4.349, 0.347, 16.823], [3.871, 9.848, 6.691], [0.186, 3.036, 12.251], [7.702, 5.45, 6.642], [4.306, 0.041, 9.466], [4.232, 7.139, 11.015], [1.076, 6.196, 10.98], [9.367, 5.483, 13.746], [1.923, 0.038, 12.748], [9.697, 4.192, 12.824], [6.388, 6.367, 6.443], [0.729, 0.944, 18.967], [8.786, 3.986, 9.035], [4.925, 8.612, 6.521], [10.2, 4.68, 9.29], [4.45, 1.598, 9.012], [5.206, 7.167, 7.204], [6.028, 1.102, 14.894], [5.641, 7.363, 8.769], [8.546, 9.056, 5.603], [3.939, 7.597, 12.554], [4.771, 2.083, 7.499], [7.656, 3.997, 5.908], [1.127, 4.869, 10.024], [1.164, 9.407, 5.765], [3.706, 4.853, 8.099], [9.131, 0.048, 6.006], [4.756, 4.995, 9.352], [3.899, 6.18, 7.163], [8.009, 3.319, 10.323], [9.299, 10.493, 7.635], [8.005, 2.23, 11.548], [5.772, 9.899, 9.839], [6.904, 8.507, 11.865], [9.624, 7.906, 7.722], [9.673, 8.606, 10.74], [2.362, 7.539, 12.834], [7.012, 9.84, 10.884], [3.342, 10.456, 10.721], [0.422, 7.996, 5.357], [9.581, 1.903, 11.785], [6.544, 6.024, 10.978], [5.284, 6.38, 10.028], [3.931, 3.467, 7.267], [6.352, 2.299, 7.367], [4.395, 0.877, 6.456], [0.125, 0.099, 5.299], [2.744, 9.601, 5.506], [4.298, 9.17, 12.803], [1.315, 0.9, 13.995], [9.46, 7.758, 6.087], [0.008, 8.428, 12.105], [7.792, 2.586, 6.713], [8.871, 6.288, 5.866], [7.089, 0.861, 11.464], [8.534, 9.708, 10.359], [8.846, 7.195, 10.665], [8.246, 1.367, 5.724], [3.473, 10.484, 12.312], [8.867, 2.793, 7.924], [0.086, 0.39, 14.85], [2.251, 5.004, 8.798], [7.91, 5.144, 8.248], [0.917, 7.088, 12.353], [3.472, 9.816, 8.279], [0.277, 9.095, 9.684], [2.009, 2.609, 19.38], [6.186, 9.018, 16.484], [1.498, 9.581, 24.698], [3.472, 8.135, 18.917], [2.303, 2.848, 17.305], [4.45, 1.278, 12.682], [5.737, 6.21, 20.702], [6.74, 6.083, 24.701], [3.181, 9.53, 21.058], [0.464, 9.622, 20.741], [1.812, 7.831, 22.881], [9.555, 9.586, 24.648], [9.552, 6.09, 24.656], [3.278, 6.024, 17.544], [6.282, 4.371, 19.23], [5.593, 0.834, 24.269], [4.342, 4.341, 22.688], [8.184, 6.087, 23.179], [8.529, 7.902, 19.049], [4.631, 7.929, 20.609], [4.342, 0.834, 22.683], [7.068, 4.336, 22.885], [7.125, 6.186, 19.109], [7.067, 0.835, 22.885], [3.23, 6.186, 20.944], [4.298, 6.093, 24.646], [8.472, 6.022, 20.926], [0.514, 6.102, 20.873], [5.596, 4.335, 24.273], [4.532, 0.823, 20.643], [7.066, 7.835, 22.887], [4.814, 4.284, 20.59], [1.815, 0.834, 22.881], [9.594, 0.835, 22.695], [9.554, 2.585, 24.65], [6.741, 9.585, 24.701], [1.813, 4.337, 22.875], [2.93, 9.583, 23.165], [4.299, 9.586, 24.638], [9.89, 0.92, 20.593], [1.935, 9.643, 19.318], [0.35, 0.833, 24.276], [9.594, 4.337, 22.696], [5.592, 7.834, 24.273], [3.472, 4.175, 19.111], [0.35, 4.334, 24.276], [0.932, 4.436, 19.083], [0.348, 7.832, 24.279], [5.787, 9.702, 20.77], [1.496, 6.08, 24.699], [3.636, 8.524, 15.818], [1.497, 2.587, 24.692], [10.058, 2.913, 16.852], [5.729, 2.383, 20.58], [7.353, 9.545, 19.425], [2.933, 6.085, 23.168], [8.182, 9.585, 23.177], [4.3, 2.586, 24.637], [9.894, 4.418, 20.513], [6.741, 2.585, 24.697], [6.229, 0.518, 18.37], [0.52, 2.644, 20.82], [8.184, 2.585, 23.175], [9.918, 7.792, 20.562], [2.932, 2.586, 23.163], [8.702, 0.605, 18.964], [8.52, 2.651, 20.854], [9.595, 7.832, 22.695], [8.463, 9.599, 21.088], [2.048, 6.12, 19.314], [4.734, 7.473, 17.287], [4.342, 7.833, 22.685], [1.685, 9.905, 17.209], [7.997, 0.35, 16.438], [3.235, 2.593, 21.084], [4.646, 6.577, 13.627], [3.935, 4.938, 13.944], [8.797, 4.732, 18.539], [6.344, 0.149, 16.571], [4.849, 3.441, 16.914], [6.226, 6.227, 17.273], [8.116, 6.328, 13.086], [3.023, 4.642, 12.692], [10.177, 0.7, 16.924], [5.963, 8.019, 18.961], [0.222, 6.357, 13.617], [0.909, 7.795, 19.052], [8.898, 4.102, 16.8], [7.179, 2.804, 12.852], [7.525, 3.23, 16.75], [9.072, 5.106, 15.301], [7.247, 2.504, 18.983], [2.659, 0.814, 14.948], [5.721, 2.086, 13.586], [3.426, 4.11, 17.088], [5.069, 3.535, 14.149], [3.216, 0.835, 19.19], [3.06, 10.099, 16.148]]}, "structure_after_r2SCAN": {"cell_angstrom": [10.5, 10.5, 30.0], "elements": "O O O O Si Si O Si Si Si Si O O Si O O O O Si O O O Si O O O Si Si O Si Si Si Si O O O O Si O O O Si O Si O O O O Si O O O O O O Si Si O Si O O O O O Si O O O O Si O O Hf O O O O O O O O O O O O O O Hf O Hf O Hf O O Hf O O O O O Hf Hf O Hf O O O O O Hf O Hf Hf Hf O Hf O Hf O Hf O O O O O O Hf Hf Hf O Hf O O O Hf Hf Hf O O O O Hf Hf O O O O O V O V O O O O Dy O O O V O O O Dy O V V O O V", "tags": "11100110101111110100100100100100010101110111101110000011010011101010010111211112112221122211221212112121222222211222121212121112221211212112111211111111111111111111111111", "positions_angstrom": [[1.108, 3.732, 11.096], [3.07, 5.405, 15.552], [1.203, 2.588, 13.413], [1.158, 9.436, 7.376], [10.282, 9.322, 8.183], [7.618, 7.064, 11.709], [4.713, 1.211, 17.011], [3.871, 9.848, 6.691], [0.191, 3.199, 12.338], [7.702, 5.45, 6.642], [4.259, 0.064, 9.497], [4.25, 7.183, 10.974], [1.086, 6.346, 10.899], [9.448, 5.704, 13.79], [2.138, 0.174, 13.068], [9.711, 4.306, 13.014], [6.388, 6.367, 6.443], [1.125, 1.772, 19.215], [8.786, 3.986, 9.035], [4.925, 8.612, 6.521], [10.193, 4.704, 9.281], [4.45, 1.598, 9.012], [5.206, 7.167, 7.204], [6.284, 1.532, 14.982], [5.641, 7.363, 8.769], [8.546, 9.056, 5.603], [3.988, 7.734, 12.479], [4.771, 2.083, 7.499], [7.656, 3.997, 5.908], [1.112, 4.966, 10.014], [1.164, 9.407, 5.765], [3.706, 4.853, 8.099], [9.131, 0.048, 6.006], [4.759, 5.002, 9.36], [3.899, 6.18, 7.163], [8.016, 3.346, 10.319], [9.299, 10.493, 7.635], [8.014, 2.304, 11.573], [5.725, 9.947, 9.914], [6.938, 8.569, 11.877], [9.624, 7.906, 7.722], [9.653, 8.671, 10.723], [2.404, 7.767, 12.708], [7.012, 9.904, 10.901], [3.307, 10.598, 10.785], [0.422, 7.996, 5.357], [9.585, 2.056, 11.896], [6.563, 6.071, 10.994], [5.304, 6.387, 10.026], [3.931, 3.467, 7.267], [6.352, 2.299, 7.367], [4.395, 0.877, 6.456], [0.125, 0.099, 5.299], [2.744, 9.601, 5.506], [4.434, 9.278, 12.724], [1.562, 1.218, 14.185], [9.46, 7.758, 6.087], [-0.001, 8.566, 12.085], [7.792, 2.586, 6.713], [8.871, 6.288, 5.866], [7.163, 0.911, 11.496], [8.503, 9.741, 10.296], [8.859, 7.244, 10.67], [8.246, 1.367, 5.724], [3.582, 10.611, 12.372], [8.867, 2.793, 7.924], [0.422, 0.778, 15.184], [2.251, 5.004, 8.798], [7.91, 5.144, 8.248], [0.966, 7.25, 12.273], [3.472, 9.816, 8.279], [0.278, 9.132, 9.68], [2.41, 3.446, 19.607], [6.553, 9.798, 16.774], [1.918, 10.444, 24.936], [3.864, 8.925, 19.163], [2.716, 3.626, 17.564], [4.579, 1.384, 12.749], [6.144, 7.045, 20.943], [7.16, 6.945, 24.938], [3.594, 10.376, 21.291], [0.872, 10.469, 20.995], [2.232, 8.693, 23.119], [9.975, 10.448, 24.886], [9.972, 6.952, 24.893], [3.604, 6.852, 17.693], [6.643, 5.2, 19.454], [6.012, 1.696, 24.507], [4.762, 5.203, 22.926], [8.604, 6.949, 23.416], [8.926, 8.743, 19.279], [5.04, 8.764, 20.853], [4.762, 1.696, 22.921], [7.488, 5.198, 23.123], [7.512, 7.001, 19.337], [7.487, 1.697, 23.122], [3.632, 7.03, 21.18], [4.718, 6.956, 24.884], [8.889, 6.856, 21.131], [0.925, 6.942, 21.1], [6.016, 5.197, 24.51], [4.938, 1.667, 20.885], [7.486, 8.697, 23.125], [5.188, 5.13, 20.817], [2.235, 1.696, 23.118], [10.014, 1.697, 22.932], [9.974, 3.447, 24.887], [7.161, 10.447, 24.938], [2.233, 5.199, 23.113], [3.35, 10.445, 23.402], [4.719, 10.448, 24.876], [10.291, 1.759, 20.828], [2.342, 10.483, 19.578], [0.77, 1.695, 24.513], [10.014, 5.199, 22.933], [6.012, 8.696, 24.511], [3.848, 5.05, 19.326], [0.77, 5.196, 24.514], [1.305, 5.279, 19.296], [0.768, 8.694, 24.517], [6.191, 10.55, 21.006], [1.916, 6.942, 24.937], [4.03, 9.335, 16.048], [1.917, 3.449, 24.93], [10.407, 3.61, 17.024], [6.127, 3.229, 20.841], [7.74, 10.376, 19.653], [3.353, 6.947, 23.405], [8.602, 10.447, 23.415], [4.72, 3.448, 24.875], [10.299, 5.251, 20.743], [7.161, 3.447, 24.934], [6.61, 1.343, 18.599], [0.924, 3.489, 21.052], [8.604, 3.447, 23.413], [10.315, 8.639, 20.793], [3.351, 3.448, 23.4], [9.099, 1.431, 19.194], [8.928, 3.497, 21.102], [10.015, 8.694, 22.932], [8.866, 10.445, 21.313], [2.433, 6.96, 19.554], [5.113, 8.288, 17.53], [4.762, 8.695, 22.923], [2.109, 10.723, 17.477], [8.348, 1.134, 16.638], [3.643, 3.458, 21.311], [4.69, 6.762, 13.591], [3.896, 5.232, 14.082], [9.151, 5.459, 18.703], [6.703, 0.929, 16.802], [5.186, 4.454, 16.961], [6.601, 7.052, 17.516], [8.158, 6.445, 13.104], [2.835, 4.942, 12.951], [10.527, 1.414, 17.195], [6.361, 8.839, 19.213], [0.316, 6.514, 13.546], [1.298, 8.647, 19.3], [9.198, 4.753, 16.989], [7.117, 2.984, 12.775], [7.849, 3.839, 17.032], [9.225, 5.574, 15.395], [7.636, 3.326, 19.269], [2.943, 1.464, 15.062], [5.731, 2.355, 13.651], [3.728, 4.98, 17.269], [4.994, 3.781, 14.172], [3.62, 1.671, 19.434], [3.438, 10.901, 16.368]]}, "notes_on_the_results": {"known_limit": "Where our DFT code holds a lanthanide's 4f shell in the core, it uses pslibrary's PAW files with an added f projector. That projector was set by agreement with VASP, so a repeat in VASP isn't wholly independent. "}, "run_times": ["melt and quench of 2 cells with the learned potential PET-MAD, 64 runs (170 atoms): 2,067 to 5,485 s each on 4 vCPUs (AMD EPYC, Intel Xeon).", "r²SCAN relaxation in our DFT code, 127 runs (170 atoms): 118 to 1,572 s each on 16 vCPUs (AMD EPYC, Intel Xeon).", "HSE06 single point in our DFT code, 4 runs (170 atoms): 917 to 1,765 s each on 16 vCPUs (AMD EPYC, Intel Xeon)."]}